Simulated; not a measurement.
{"formula": "SrAg2SnSeS3", "space_group": "P1", "property": "piezoelectric response", "method": {"name": "r²SCAN+rVV10, from the Berry phases and stresses of strained cells, the Born charges and the vibrations at Γ, at 0 K, with the response to a field in r²SCAN", "program": "dft", "known_error": "In our tests of r²SCAN on three crystals like wurtzite, d₃₃ was 2 to 20% from the measured one, and a soft crystal's coefficients, or those whose electrons' and atoms' parts largely cancel, can be much further off."}, "notes": ["The coefficients are the independent ones of one domain, in Voigt's notation, with x along a and y in the plane of a and b. e is for a held strain, and d for a free crystal. Both change sign in the inverted crystal.", "The values leave out spin–orbit coupling.", "The remaining notes are on the crystal's structure and ground state.", "r²SCAN+rVV10 puts Cu's and Ag's filled d levels too high, so such a compound's gap is typically 0.6 to 1.1 eV too narrow, and can close."], "values": {"largest_longitudinal_e_C_per_m2": 0.29, "largest_longitudinal_d_pC_per_N": 9.1, "largest_shear_d_pC_per_N": 18.6, "size_of_hydrostatic_d_pC_per_N": 3.2, "largest_longitudinal_g_mV_m_per_N": 64.4, "largest_thickness_coupling_k2_percent": 0.8, "largest_shear_thickness_coupling_k2_percent": 2.3, "largest_clamped_film_e31f_C_per_m2": 0.35, "largest_harvesting_figure_GPa": 1.0, "e_C_per_m2": {"e11": -0.12, "e12": -0.14, "e13": 0.0, "e14": -0.03, "e15": 0.02, "e16": 0.09, "e21": -0.12, "e22": -0.08, "e23": -0.03, "e24": 0.06, "e25": 0.02, "e26": 0.08, "e31": 0.01, "e32": 0.04, "e33": -0.27, "e34": 0.02, "e35": 0.09, "e36": 0.14}, "d_pC_per_N": {"d11": -1.7, "d12": -2.5, "d13": 1.7, "d14": -3.3, "d15": 3.3, "d16": 6.5, "d21": -1.8, "d22": -0.7, "d23": 1.1, "d24": 2.4, "d25": 3.1, "d26": 5.2, "d31": 2.0, "d32": 3.9, "d33": -6.9, "d34": -1.9, "d35": 10.6, "d36": 12.5}}, "structure": {"cell": {"a": 6.285, "b": 6.317, "c": 6.347, "alpha": 111.69, "beta": 113.09, "gamma": 103.3}, "sites": [["Ag", "1a", 0, 0, 0], ["Ag", "1a", 0.3934, 0.3636, -0.0029], ["Sr", "1a", 0.193, 0.6754, 0.5077], ["Sn", "1a", 0.6808, 0.1618, 0.4901], ["Se", "1a", 0.0678, 0.551, 0.9087], ["S", "1a", 0.3046, 0.1856, 0.489], ["S", "1a", 0.6654, 0.1482, 0.1009], ["S", "1a", 0.7125, 0.7953, 0.5051]], "relaxed_in": "r²SCAN+rVV10", "starting_structure": "a calculated one from the Open Quantum Materials Database"}, "ground_state": {"method": "r²SCAN+rVV10", "program": "dft", "energy_above_hull_meV_per_atom": 29, "magnetic_order": "none"}, "notes_on_the_results": {"notes": ["Elastic constants, with the atoms free and no field: C₁₁ = 64.4, C₁₂ = 33.1, C₁₃ = 38.8, C₂₂ = 58.3, C₂₃ = 37.0, C₃₃ = 78.0, C₄₄ = 18.2, C₅₅ = 17.2 and C₆₆ = 15.6 GPa, among others.", "The longitudinal e is largest in size along (x, y, z) = (−0.18, 0.00, 0.98), at −0.29 C/m². Of that, +0.08 comes from the electrons with the atoms held, and −0.37 from the atoms' shifts.", "A plate's most nearly longitudinal thickness vibration has a coupling k² of up to 0.8%, with the plate's normal along (x, y, z) = (−0.29, 0.08, 0.95). Along it, the static permittivity with the cell held is 15.5, and the stiffness against stretching is 66 GPa. A shear thickness vibration's k² is up to 2.3%, with the normal along (x, y, z) = (0.09, 0.65, 0.76). Its motion is along (x, y, z) = (0.97, 0.07, −0.24), with an e of 0.19 C/m² in size and a stiffness at zero field of 11.0 GPa. The static permittivity along that normal is 15.8.", "In a film that its substrate holds in the plane, the transverse coefficient e₃₁,f, which is the charge on its faces for a stretch in the plane, is up to 0.35 C/m² in size, with the film's normal along (x, y, z) = (0.56, 0.65, 0.51). With that normal, e₃₁,f is −0.35 C/m² for a stretch along (x, y, z) = (0.81, −0.57, −0.15), against −0.20 for one across that. Of the −0.35, +0.20 comes from the electrons with the atoms held, and −0.55 from the atoms' shifts, to which the vibration at 132 cm⁻¹ (80% S and 10% Se, by kinetic energy) gives −0.29. The harvesting figure e₃₁,f²/ε is up to 1.0 GPa, with the normal along (x, y, z) = (0.59, 0.68, 0.44), where e₃₁,f is 0.34 C/m² in size and the film's relative permittivity is 13.1.", "In size, the largest longitudinal d is 9.1 pC/N, along (x, y, z) = (−0.31, 0.10, 0.95). The largest voltage coefficient g of a plate with electrodes on its faces, which is d over the free crystal's permittivity, both along its normal, is 64.4 mV m/N, along (x, y, z) = (−0.31, 0.04, 0.95). The largest shear coefficient of any cut is 18.6 pC/N in size, with the field along (x, y, z) = (0.16, 0.50, 0.85), and the shear in a plane that contains the field. The hydrostatic coefficient, which is the polarisation that an equal pressure on all sides gives, is 3.2 pC/N in size."]}, "run_times": {"this_property": ["r²SCAN+rVV10 finite-difference Γ-point phonons with their ground state (8 atoms, 5×5×5 k-mesh): 3.6 min on 16 vCPUs (Intel Xeon).", "r²SCAN DFPT permittivity and Born charges with their ground state (8 atoms, 5×5×5 k-mesh, further k-points of its own for the field's response): 54 s on 16 vCPUs (AMD EPYC).", "r²SCAN+rVV10 single point with Berry-phase polarisation, 13 runs (8 atoms, 392 k-points): 21 to 36 s each on 16 vCPUs (Intel Xeon), summing to 6.0 min.", "Together these used 2.8 vCPU-hours."]}}